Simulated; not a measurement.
{"molecule": "MnCl(CO)4", "what": "How tetracarbonylchloromanganese ionises, takes up an electron and breaks into ions, in the gas", "formula": "C4ClMnO4", "ligands": {"CO": "carbonyl"}, "about": "Each species is calculated as one molecule in vacuum, in its lowest form found. Molecules are chosen to fill series, and some have never been made.", "series": ["The ions of MCl(CO)4, in the gas", "The ions of Mn(CO)4X, in the gas", "The ions of MnCl(CO)ₙ, in the gas", "Ions by the loss of Cl from MCl(CO)4, in the gas", "Ions by the loss of X from Mn(CO)4X, in the gas", "Ions by the loss of Cl from MnCl(CO)ₙ, in the gas", "Ions by the loss of CO from MCl(CO)4, in the gas", "Ions by the loss of CO from Mn(CO)4X, in the gas", "Ions by the loss of CO from MnCl(CO)ₙ, in the gas"], "method": {"program": "PySCF 2.15.1, with density fitting. Our own code converges most of its orbitals, by direct minimisation, moves the atoms, and does some of its sums in a faster order.", "structures": "Relaxed in ωB97X-D3(BJ) and def2-TZVP (def2-SVP on C and H past 12 atoms), with core potentials beyond Kr, and with diffuse s and p functions for an anion. Differences of its forces gave the harmonic vibrations. Hirshfeld's charges and spins rest on spherical, spin-restricted Hartree–Fock atoms in their ground configurations, with fractional fillings.", "search": "A neutral's shapes, conformers and spins were searched with the learned potential OrbMol-v2, and then with DFT. Each ion was relaxed in its likely spins, first in def2-SVP, from the neutral's structure, from forms that the potential proposed and, with up to 8 atoms, from stretched and bent ones. It's the lowest form that any start reached, even if its bonds changed. Other isomers weren't searched for, and may lie lower.", "energies": "Differences of single points on those structures, with all electrons and scalar relativity (X2C), in x2c-TZVPPall with diffuse s, p and d functions (on H, x2c-TZVPall with a diffuse s). Each electronic state is the lowest found in ωB97X-D3(BJ), and the other methods start from it. Open shells are unrestricted, and so is a singlet where that was found to lower it. The main method is ωB97M-V, whose VV10 term is added after convergence, and B2GP-PLYP is a double hybrid. Each species has the spin that is lowest in ωB97M-V, unless all three other functionals put another lower. PBE0, and r²SCAN more so, tend to spread a hole or an extra electron too widely, which makes such ions too stable. An anion counts only if it holds its electron, in ωB97M-V and at its own structure, since the energy of one that doesn't depends on the basis.", "shared_terms": "Every method's value includes the same spin–orbit shift, from two-component X2C with Boettger's screening, in a split-valence basis, with 30% exact and 70% non-collinear Slater exchange, whose spin part is scaled where a transition metal's spin would otherwise change. In tests that scaling itself lowered a state by up to 0.14 eV (2% of an ionisation energy), and which states had it isn't recorded. The shift can also miss much of a degenerate level's lowering, which matters most in small radicals of heavy metals. Adiabatic values and thresholds are for 0 K, with the same unscaled zero-point energies. Vertical ones have none. An affinity is positive where the anion lies below the neutral.", "neutrals_whose_search_was_refined_in_PBE0-D3(BJ)_in_dft": ["MnCl(CO)4", "Mn(CO)4", "CO"]}, "checks_against_measurements": ["On 24 measured vertical ionisation energies of transition metals' compounds (d⁰ and d¹⁰ halides and oxides, metallocenes and two carbonyls), ωB97M-V is off by a mean of 0.22 eV (2.3%), which passes the limit of 5% that was set beforehand, as do its trends. It had no case like this one, so this counts as unchecked.", "On 23 measured adiabatic ionisation energies of transition metals' compounds (small oxides, carbonyls, Cp compounds and three monofluorides), ωB97M-V is off by a mean of 0.22 eV (2.9%), which passes the limit of 5% that was set beforehand, as do its trends. It had no case like this one, so this counts as unchecked.", "On 36 measured adiabatic electron affinities of transition metals' compounds (mostly oxides and carbonyls, with only two halides), ωB97M-V is off by a mean of 0.20 eV (9.8%), which passes the limit of 12% that was set beforehand, as do its trends. It had no case like this one, so this counts as unchecked.", "On 14 measured vertical detachment energies (two thirds of them of metal halides' closed-shell anions), ωB97M-V is off by a mean of 0.13 eV (2.7%), but that is too few to judge. It gave no value for 1 more. Its mean signed error is -2.0%, and its largest is 0.22 eV. Its differences between related molecules are 17% off, and 5 of the 5 that are clearly not zero have the right sign. The other methods' mean errors are PBE0-D3(BJ) 11.1% on 14, r²SCAN-D4 15.0% on 14, B2GP-PLYP-D3(BJ) 5.4% on 14, CCSD(T) 1.2% on 14.", "On 16 measured thresholds of dissociative ionisation (of halomethanes, three hydrides and three carbonyls), ωB97M-V is off by a mean of 0.25 eV (2.1%), which passes the limit of 3% that was set beforehand, as do its trends. It had no case like this one, so this counts as unchecked.", "Vertical affinities and the other thresholds have no check of their own."], "check_of_the_search": "120 of these molecules, of up to 25 atoms, were drawn at random and calculated again from other starts, with twice the search. Of 63 main-group ones, 59 kept their ionisation energies and adiabatic affinity within 0.05 eV (about 0.5% of an ionisation energy), and in 1 a value changed by over 0.2 eV or only one search found the ion. Of 57 with a transition metal, 54 kept their ionisation energies and adiabatic affinity within 0.05 eV (about 0.5% of an ionisation energy), and in none a value changed by over 0.2 eV or only one search found the ion.", "check_in_a_second_code": "Psi4 1.11 repeated ωB97M-V's single points for 56 small molecules drawn at random, from its own first guess and with no search for the electronic state. Of 99 adiabatic ionisation energies and affinities, 88 agree within 0.02 eV (about 0.2% of an ionisation energy, or 1% of an affinity), and 9 differ by over 0.1 eV. In 8 of those Psi4's total energies are the higher, as they would be if it stopped in a higher state. The median difference is 0.3 meV. ", "doubts": ["Some of these results are doubtful; see the notes after them."], "ionisation": {"vertical_ionisation_energy": {"eV": {"ωB97M-V": 8.9, "PBE0-D3(BJ)": 8.9, "r²SCAN-D4": 9.0, "B2GP-PLYP-D3(BJ)": 9.79}, "agreement": "They agree on its sign, and span 0.89 eV (10% of ωB97M-V's).", "of_which_eV": {"spin–orbit": 0.0}}, "adiabatic_ionisation_energy": {"eV": {"ωB97M-V": 7.27, "PBE0-D3(BJ)": 7.84, "r²SCAN-D4": 9.1, "B2GP-PLYP-D3(BJ)": 8.47}, "agreement": "They agree on its sign, and span 1.83 eV (25% of ωB97M-V's).", "of_which_eV": {"zero-point": -0.19, "spin–orbit": 0.0}}, "the_ion's_relaxation_from_the_neutral's_structure_in_ωB97M-V_eV": -1.45, "the_orbital_that_is_emptied_in_ωB97M-V": {"percent_on": {"Mn 3d": 68, "Cl 3p": 16, "O 2p": 8, "C 2p": 6}, "rms_radius_Å": 1.6, "without_that_electron_it_is_a": "doublet"}}, "attachment": {"vertical_electron_affinity": {"eV": {"ωB97M-V": 1.78, "PBE0-D3(BJ)": 2.07, "r²SCAN-D4": 2.2, "B2GP-PLYP-D3(BJ)": 1.34}, "agreement": "They agree on its sign, and span 0.86 eV (48% of ωB97M-V's).", "of_which_eV": {"spin–orbit": 0.0}}, "adiabatic_electron_affinity": {"eV": {"ωB97M-V": 2.09, "PBE0-D3(BJ)": 2.42, "r²SCAN-D4": 2.62, "B2GP-PLYP-D3(BJ)": 1.92}, "agreement": "They agree on its sign, and span 0.70 eV (33% of ωB97M-V's).", "of_which_eV": {"zero-point": 0.03, "spin–orbit": 0.0}}, "anion's_vertical_detachment_energy": {"eV": {"ωB97M-V": 2.42, "PBE0-D3(BJ)": 2.69, "r²SCAN-D4": 2.79, "B2GP-PLYP-D3(BJ)": 2.13}, "agreement": "They agree on its sign, and span 0.66 eV (27% of ωB97M-V's).", "of_which_eV": {"spin–orbit": 0.0}}, "the_ion's_relaxation_from_the_neutral's_structure_in_ωB97M-V_eV": -0.29, "the_extra_electron's_orbital_in_the_relaxed_anion_in_ωB97M-V": {"percent_on": {"Mn 3d": 55, "C 2p": 20, "O 2p": 9, "Cl 3p": 6, "C 2s": 6}, "rms_radius_Å": 1.6, "without_that_electron_it_is_a": "singlet"}}, "breaking": {"a_threshold_is": "The least energy that an electron has to bring, for two parts at rest in their lowest forms. An ion can appear later than that, since no barrier or rate of breaking is calculated, and attachment happens only at the molecule's resonances, which aren't calculated either. A negative threshold means that the step gives out energy. To break a bond into neutrals or an ion pair, an electron usually has to excite the molecule first, which can take several eV more than the energy given. Only the breaks that are listed were calculated, and another, such as one within a ligand or the loss of H2 or HX, may need less.", "breaks": [{"parts": [{"species": "Mn(CO)4", "name": "tetracarbonylmanganese", "spins": {"Mn(CO)4": "doublet", "Mn(CO)4⁺": "quintet", "Mn(CO)4⁻": "triplet"}, "in_ωB97M-V_eV": {"adiabatic ionisation energy": 6.46, "adiabatic electron affinity": 1.96}}, {"species": "Cl", "name": "chlorine atom", "spins": {"Cl": "doublet", "Cl⁺": "triplet", "Cl⁻": "singlet"}, "in_ωB97M-V_eV": {"adiabatic ionisation energy": 12.99, "adiabatic electron affinity": 3.59}}], "thresholds": [{"bond dissociation energy at 0 K": "MnCl(CO)4 → Mn(CO)4 + Cl", "eV": {"ωB97M-V": 4.04, "PBE0-D3(BJ)": 3.7, "r²SCAN-D4": 3.8, "B2GP-PLYP-D3(BJ)": 3.94}, "agreement": "They agree on its sign, and span 0.34 eV (8% of ωB97M-V's).", "of_which_eV": {"zero-point": -0.07, "spin–orbit": -0.04}}, {"dissociative ionisation": "e⁻ + MnCl(CO)4 → Mn(CO)4⁺ + Cl + 2 e⁻", "eV": {"ωB97M-V": 10.5, "PBE0-D3(BJ)": 10.77, "r²SCAN-D4": 11.72, "B2GP-PLYP-D3(BJ)": 11.69}, "agreement": "They agree on its sign, and span 1.22 eV (12% of ωB97M-V's).", "of_which_eV": {"zero-point": -0.18, "spin–orbit": -0.04}, "dissociation_energy_of_MnCl(CO)4⁺_into_these_in_ωB97M-V_eV": 3.23}, {"dissociative ionisation": "e⁻ + MnCl(CO)4 → Mn(CO)4 + Cl⁺ + 2 e⁻", "eV": {"ωB97M-V": 17.03, "PBE0-D3(BJ)": 16.67, "r²SCAN-D4": 16.83, "B2GP-PLYP-D3(BJ)": 16.83}, "agreement": "They agree on its sign, and span 0.36 eV (2% of ωB97M-V's).", "of_which_eV": {"zero-point": -0.07, "spin–orbit": -0.01}, "dissociation_energy_of_MnCl(CO)4⁺_into_these_in_ωB97M-V_eV": 9.76}, {"dissociative attachment": "e⁻ + MnCl(CO)4 → Mn(CO)4⁻ + Cl", "eV": {"ωB97M-V": 2.08, "PBE0-D3(BJ)": 1.54, "r²SCAN-D4": 1.29, "B2GP-PLYP-D3(BJ)": 0.4}, "agreement": "They agree on its sign, and span 1.68 eV (81% of ωB97M-V's).", "of_which_eV": {"zero-point": -0.08, "spin–orbit": -0.04}, "dissociation_energy_of_MnCl(CO)4⁻_into_these_in_ωB97M-V_eV": 4.18}, {"dissociative attachment": "e⁻ + MnCl(CO)4 → Mn(CO)4 + Cl⁻", "eV": {"ωB97M-V": 0.45, "PBE0-D3(BJ)": 0.18, "r²SCAN-D4": 0.23, "B2GP-PLYP-D3(BJ)": 0.43}, "agreement": "They agree on its sign, and span 0.27 eV (60% of ωB97M-V's).", "of_which_eV": {"zero-point": -0.07, "spin–orbit": 0.0}, "dissociation_energy_of_MnCl(CO)4⁻_into_these_in_ωB97M-V_eV": 2.55}, {"ion pair": "e⁻ + MnCl(CO)4 → Mn(CO)4⁺ + Cl⁻ + e⁻", "eV": {"ωB97M-V": 6.92, "PBE0-D3(BJ)": 7.25, "r²SCAN-D4": 8.15, "B2GP-PLYP-D3(BJ)": 8.18}, "agreement": "They agree on its sign, and span 1.26 eV (18% of ωB97M-V's).", "of_which_eV": {"zero-point": -0.18, "spin–orbit": 0.0}}]}, {"parts": [{"species": "MnCl(CO)3", "name": "tricarbonylchloromanganese", "spins": {"MnCl(CO)3": "singlet", "MnCl(CO)3⁺": "sextet", "MnCl(CO)3⁻": "doublet"}, "in_ωB97M-V_eV": {"adiabatic ionisation energy": 6.77, "adiabatic electron affinity": 1.88}}, {"species": "CO", "name": "carbon monoxide", "spins": {"CO": "singlet", "CO⁺": "doublet"}, "in_ωB97M-V_eV": {"adiabatic ionisation energy": 14.21}, "notes": ["No form of CO⁻ was found that holds its electron and lies less than 1 eV above CO, in ωB97X-D3(BJ) and without zero-point energy."]}], "thresholds": [{"bond dissociation energy at 0 K": "MnCl(CO)4 → MnCl(CO)3 + CO", "eV": {"ωB97M-V": 0.87, "PBE0-D3(BJ)": 1.05, "r²SCAN-D4": 1.11, "B2GP-PLYP-D3(BJ)": 1.17}, "agreement": "They agree on its sign, and span 0.30 eV (34% of ωB97M-V's).", "of_which_eV": {"zero-point": -0.1, "spin–orbit": 0.0}}, {"dissociative ionisation": "e⁻ + MnCl(CO)4 → MnCl(CO)3⁺ + CO + 2 e⁻", "eV": {"ωB97M-V": 7.64, "PBE0-D3(BJ)": 8.24, "r²SCAN-D4": 9.47, "B2GP-PLYP-D3(BJ)": 8.88}, "agreement": "They agree on its sign, and span 1.83 eV (24% of ωB97M-V's).", "of_which_eV": {"zero-point": -0.22, "spin–orbit": 0.0}, "dissociation_energy_of_MnCl(CO)4⁺_into_these_in_ωB97M-V_eV": 0.38}, {"dissociative ionisation": "e⁻ + MnCl(CO)4 → MnCl(CO)3 + CO⁺ + 2 e⁻", "eV": {"ωB97M-V": 15.09, "PBE0-D3(BJ)": 15.03, "r²SCAN-D4": 14.95, "B2GP-PLYP-D3(BJ)": 15.2}, "agreement": "They agree on its sign, and span 0.25 eV (2% of ωB97M-V's).", "of_which_eV": {"zero-point": -0.09, "spin–orbit": 0.0}, "dissociation_energy_of_MnCl(CO)4⁺_into_these_in_ωB97M-V_eV": 7.82}, {"dissociative attachment": "e⁻ + MnCl(CO)4 → MnCl(CO)3⁻ + CO", "eV": {"ωB97M-V": -1.01, "PBE0-D3(BJ)": -1.11, "r²SCAN-D4": -1.18, "B2GP-PLYP-D3(BJ)": -0.17}, "agreement": "They agree on its sign, and span 1.01 eV (100% of ωB97M-V's).", "of_which_eV": {"zero-point": -0.14, "spin–orbit": 0.0}, "dissociation_energy_of_MnCl(CO)4⁻_into_these_in_ωB97M-V_eV": 1.09}, {"ion pair": "e⁻ + MnCl(CO)4 → MnCl(CO)3⁻ + CO⁺ + e⁻", "eV": {"ωB97M-V": 13.21, "PBE0-D3(BJ)": 12.87, "r²SCAN-D4": 12.66, "B2GP-PLYP-D3(BJ)": 13.86}, "agreement": "They agree on its sign, and span 1.20 eV (9% of ωB97M-V's).", "of_which_eV": {"zero-point": -0.13, "spin–orbit": 0.0}}]}], "notes": ["In ωB97M-V the lowest dissociative ionisation here is e⁻ + MnCl(CO)4 → MnCl(CO)3⁺ + CO + 2 e⁻, at 7.64 eV. It's the lowest in the other methods too.", "In ωB97M-V the lowest dissociative attachment here is e⁻ + MnCl(CO)4 → MnCl(CO)3⁻ + CO, at -1.01 eV. It's the lowest in the other methods too."]}, "structures": [{"species": "MnCl(CO)4", "spin": "singlet", "in_ωB97X-D3(BJ)": {"parts": [{"part": "Mn", "count": 1, "Hirshfeld_charge_e": 0.04}, {"part": "Cl", "count": 1, "distances_Å": {"Mn–Cl": 2.225}, "Hirshfeld_charge_e": -0.24}, {"part": "CO", "count": 2, "distances_Å": {"Mn–C": 1.893}, "Hirshfeld_charge_e": 0.08}, {"part": "CO", "count": 2, "distances_Å": {"Mn–C": 1.815}, "Hirshfeld_charge_e": 0.01}], "angles_degrees": {"C–Mn–C": [91, 92, 173], "C–Mn–Cl": [87, 134, 135]}, "zero_point_energy_eV": 0.968, "atoms_Å": "Mn 0.000 0.000 0.000; Cl -1.657 -0.451 -1.415; C 1.134 -0.917 -1.208; O 1.799 -1.467 -1.935; C 1.172 1.375 0.171; O 1.890 2.254 0.247; C -1.295 0.873 1.070; O -2.077 1.391 1.698; C 0.731 -0.836 1.436; O 1.164 -1.389 2.331"}}, {"species": "MnCl(CO)4⁺", "spin": "sextet", "⟨S²⟩_in_ωB97M-V": 8.76, "spins_relaxed": ["doublet", "quartet", "sextet"], "starts_relaxed": {"by the learned potential": 44, "by DFT": 7}, "in_ωB97X-D3(BJ)": {"parts": [{"part": "Mn", "count": 1, "Hirshfeld_charge_e": 0.38, "Hirshfeld_spin": 4.53}, {"part": "Cl", "count": 1, "distances_Å": {"Mn–Cl": 2.182}, "Hirshfeld_charge_e": -0.23, "Hirshfeld_spin": 0.21}, {"part": "CO", "count": 2, "distances_Å": {"Mn–C": 2.446}, "Hirshfeld_charge_e": 0.19, "Hirshfeld_spin": 0.06}, {"part": "CO", "count": 2, "distances_Å": {"Mn–C": 2.357}, "Hirshfeld_charge_e": 0.23, "Hirshfeld_spin": 0.07}], "angles_degrees": {"C–Mn–C": [88, 130, 170], "C–Mn–Cl": [95, 114, 116]}, "zero_point_energy_eV": 0.782, "atoms_Å": "Mn 0.000 0.000 0.000; Cl -1.664 -0.612 -1.272; C 1.717 -1.056 -1.386; O 2.321 -1.598 -2.153; C 0.981 2.077 -0.529; O 1.383 3.067 -0.850; C -1.399 1.180 1.623; O -2.210 1.655 2.225; C 0.535 -1.537 1.702; O 0.711 -2.322 2.474"}}, {"species": "MnCl(CO)4⁻", "spin": "doublet", "⟨S²⟩_in_ωB97M-V": 0.76, "spins_relaxed": ["doublet", "quartet"], "starts_relaxed": {"by the learned potential": 22, "by DFT": 3}, "in_ωB97X-D3(BJ)": {"parts": [{"part": "Mn", "count": 1, "Hirshfeld_charge_e": -0.1, "Hirshfeld_spin": 0.74}, {"part": "Cl", "count": 1, "distances_Å": {"Mn–Cl": 2.351}, "Hirshfeld_charge_e": -0.4, "Hirshfeld_spin": 0.06}, {"part": "CO", "count": 2, "distances_Å": {"Mn–C": 1.845}, "Hirshfeld_charge_e": -0.08, "Hirshfeld_spin": 0.05}, {"part": "CO", "count": 2, "distances_Å": {"Mn–C": 1.791}, "Hirshfeld_charge_e": -0.17, "Hirshfeld_spin": 0.05}], "angles_degrees": {"C–Mn–C": [91, 92, 100, 175], "C–Mn–Cl": [88, 129, 131]}, "zero_point_energy_eV": 0.942, "atoms_Å": "Mn 0.000 0.000 0.000; Cl -1.869 -0.645 -1.273; C 1.055 -0.662 -1.362; O 1.723 -1.067 -2.199; C 0.936 1.526 0.041; O 1.578 2.487 0.108; C -1.181 0.636 1.267; O -1.901 1.034 2.064; C 0.897 -0.945 1.231; O 1.512 -1.508 2.034"}}], "notes_on_the_results": {"doubts": ["ωB97M-V lies 0.59 eV outside the other functionals' range for e⁻ + MnCl(CO)4 → MnCl(CO)3⁺ + CO + 2 e⁻ (and over 0.3 eV for the adiabatic ionisation energy and 2 more thresholds), so the main value is unsure. In smaller compounds of transition metals where it did so, CCSD(T) usually lay towards the others.", "The double hybrid lies 0.90 eV outside the other functionals' range for e⁻ + MnCl(CO)4 → Mn(CO)4⁻ + Cl (and over 0.6 eV for the vertical ionisation energy and 2 more thresholds). Either side may be wrong, as where one determinant describes a species badly.", "In the reference determinant of B2GP-PLYP-D3(BJ), MnCl(CO)4⁻ is a mixture of spins (⟨S²⟩ is 1.36, against 0.75 for a pure doublet), which makes B2GP-PLYP-D3(BJ) less sure.", "The quartet of Mn(CO)4 lies too close to its doublet to be sure of its spin.", "In the reference determinant of B2GP-PLYP-D3(BJ), Mn(CO)4 is a mixture of spins (⟨S²⟩ is 1.08, against 0.75 for a pure doublet), which makes B2GP-PLYP-D3(BJ) less sure.", "The methods disagree on the spin of Mn(CO)4⁺: the triplet is lower in r²SCAN-D4 and B2GP-PLYP-D3(BJ), by up to 0.14 eV. The relaxed Mn(CO)4⁺ is taken as the quintet in every method.", "The methods disagree on the spin of Mn(CO)4⁺: the singlet is lower in r²SCAN-D4, by up to 0.07 eV. The relaxed Mn(CO)4⁺ is taken as the quintet in every method.", "In the reference determinant of B2GP-PLYP-D3(BJ), MnCl(CO)3⁻ is a mixture of spins (⟨S²⟩ is 1.74, against 0.75 for a pure doublet), which makes B2GP-PLYP-D3(BJ) less sure.", "In the reference determinant of B2GP-PLYP-D3(BJ), MnCl(CO)4⁻ at the neutral's structure is a mixture of spins (⟨S²⟩ is 1.46, against 0.75 for a pure doublet), which makes B2GP-PLYP-D3(BJ) less sure.", "In r²SCAN-D4 the adiabatic ionisation energy is above the vertical one, by up to 0.28 eV in electronic energy, which a method's own lowest structures and states couldn't give. These are single points on ωB97X-D3(BJ)'s, so at least one of the two values is poor there."]}, "run_times": ["ωB97X-D3(BJ) relaxations of a neutral species, with its vibrations, and its single points in four functionals and with spin–orbit coupling, and its ions at that structure, its Hartree–Fock orbitals and its dipole in small fields, in PySCF, 3 runs (8 to 10 atoms): 1,449 to 2,452 s each on 8 vCPUs (AMD EPYC).", "search over the ions' shapes, conformers and spins, with the learned potential OrbMol-v2, 3 runs (8 to 10 atoms): 34 to 67 s each on 4 vCPUs (AMD EPYC).", "ωB97X-D3(BJ) relaxations of a cation, with its vibrations, and its single points in four functionals and with spin–orbit coupling, in PySCF, 3 runs (8 to 10 atoms): 1,557 to 3,464 s each on 8 vCPUs (AMD EPYC).", "ωB97X-D3(BJ) relaxations of an anion, with its vibrations, and its single points in four functionals and with spin–orbit coupling, in PySCF, 3 runs (8 to 10 atoms): 2,602 to 3,615 s each on 8 vCPUs (AMD EPYC).", "ωB97X-D3(BJ) relaxations of a neutral species, with its vibrations, and its single points in four functionals and with spin–orbit coupling, and its ions at that structure, its Hartree–Fock orbitals and its dipole in small fields, in PySCF, 2 runs (1 to 2 atoms): 20 to 21 s each on 4 vCPUs (AMD EPYC).", "ωB97X-D3(BJ) relaxations of a cation, with its vibrations, and its single points in four functionals and with spin–orbit coupling, in PySCF, 2 runs (1 to 2 atoms): 14 to 26 s each on 4 vCPUs (AMD EPYC).", "ωB97X-D3(BJ) relaxations of an anion, with its vibrations, and its single points in four functionals and with spin–orbit coupling, in PySCF (1 atoms): 13 s on 4 vCPUs (AMD EPYC).", "search over shapes, conformers and spins, with the learned potential OrbMol-v2 (8 atoms): 46 s on 4 vCPUs (AMD EPYC).", "ωB97X-D3(BJ) relaxations of an anion, in PySCF (2 atoms): 14 s on 4 vCPUs (AMD EPYC)."]}